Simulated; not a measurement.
{"formula": "C2H6O6S2Zn", "space_group": "Cc", "property": "spin–orbit splittings at the band edges", "method": {"name": "r²SCAN with spin–orbit coupling", "program": "dft", "known_error": "In our tests on 11 semiconductors with no atom heavier than tellurium, r²SCAN's split-off energies were typically 5% under the measured ones (in Carrier and Wei, arXiv:cond-mat/0403409), while its gaps are usually too narrow, and its spin splittings have had only one test against measurement (Sakano et al., arXiv:1205.3005)."}, "notes": ["The bands, and so the gap, were made self-consistent with spin–orbit coupling, with no atom moved.", "Coordinates of k are in the reciprocal axes of the conventional cell.", "The remaining notes are on the crystal's structure and ground state.", "The gap in r²SCAN+rVV10 is typically 20 to 30% too narrow, by our tests."], "structure": {"cell": {"a": 8.193, "b": 10.622, "c": 8.871, "beta": 117.08}, "sites": [["Zn", "4a", -0.0057, 0.1436, -0.003], ["H", "4a", 0.0808, 0.1627, 0.5879], ["H", "4a", 0.0684, 0.4407, 0.846], ["H", "4a", 0.0736, 0.4454, 0.6467], ["H", "4a", 0.2385, 0.2371, 0.7817], ["H", "4a", 0.3801, 0.4506, 0.7863], ["H", "4a", 0.3568, 0.3073, 0.1706], ["C", "4a", 0.1228, 0.1726, 0.7228], ["C", "4a", 0.1345, 0.4825, 0.7755], ["O", "4a", 0.0342, 0.0631, 0.2198], ["O", "4a", 0.1202, 0.3088, 0.1116], ["O", "4a", 0.2062, 0.0441, 0.994], ["O", "4a", 0.2355, 0.3017, 0.4255], ["O", "4a", 0.3242, 0.4644, 0.8637], ["O", "4a", 0.4813, 0.2877, 0.2593], ["S", "4a", 0.0795, 0.3477, 0.2595], ["S", "4a", 0.2058, 0.0179, 0.8247]], "relaxed_in": "r²SCAN+rVV10", "starting_structure": "a measured one from the Crystallography Open Database"}, "values": {"r²SCAN_gap_without_the_coupling_eV": 4.33, "r²SCAN_gap_with_the_coupling_eV": 4.33, "valence_top_at": "near k = (0, 0.83, 0)", "conduction_bottom_at": "Γ", "valence_spin_splitting_meV": 1, "valence_spin_splitting_coefficient_α_eV_Å": "under 0.05", "conduction_spin_splitting_meV": 0, "conduction_spin_splitting_coefficient_α_eV_Å": "under 0.05"}, "ground_state": {"method": "r²SCAN+rVV10", "program": "dft", "energy_above_hull_meV_per_atom": 247, "magnetic_order": "none"}, "notes_on_the_results": {"notes": ["Without the coupling, neither edge is a threefold level that lies clear of the other bands, so no split-off energy is given.", "Spins at the valence edge: the band's two branches lie within 1 meV of each other. Near the zone-boundary point k = (0, 1, 0) they have no splitting that is linear in k, or one with a coefficient under 0.05 eV Å. The fit gives about 0.005, which is too small to be resolved here.", "Spins at the conduction edge: the band's two branches lie within 1 meV of each other. Near Γ they have no splitting that is linear in k, or one with a coefficient under 0.05 eV Å. The fit gives about 0.008, which is too small to be resolved here."]}, "run_times": {"this_property": ["r²SCAN single point (34 atoms, 30 k-points): 17 s on 4 vCPUs (AMD EPYC).", "r²SCAN single point (34 atoms, 128 k-points): 14 s on 16 vCPUs (AMD EPYC).", "r²SCAN single point with band energies, 2 runs (34 atoms, 30 k-points): 9 s (bands at 10 k-points) and 19 s (bands at 76 k-points) on 16 vCPUs (AMD EPYC).", "r²SCAN+SOC single point with band energies (34 atoms, 30 k-points, with a search for the band edges over many further k-points): 89 s on 16 vCPUs (AMD EPYC).", "Together these used 36 vCPU-minutes."]}}